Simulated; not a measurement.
{"property": "capture of carriers at a defect's level", "host": "zinc-blende CdTe", "formula": "CdTe", "space_group": "F-43m", "defect": "F on a site of Te", "symbol": "F_Te", "level": "(0/-1)", "series": ["Capture at the levels of F_Te in zinc-blende CdTe", "Capture at the (0/-1) level of F_Te in zinc-blende CdTe, alone and with a neighbouring defect", "Capture at the (0/-1) level of defects on a site of Te in zinc-blende CdTe", "Capture at the (0/-1) level of F on an anion's site, in several hosts"], "method": "Every value is calculated by DFT, and not measured, in our plane-wave PAW DFT code. Each is under its method's name: the screened hybrid HSE06; DD-r²SCAN, which is r²SCAN with a share of 1/ε∞ = 0.133 of unscreened exact exchange; the middle-range hybrid HISS; or plain r²SCAN, whose gap is too narrow. The cell has 216 sites, on r²SCAN's lattice, with one mean-value k-point and smooth cutoffs centred on 510 eV (HSE06 and HISS) and 570 eV (DD-r²SCAN and r²SCAN). The defect's runs and the band edges take large frozen cores for Cd and Te. Each charge's start came from a search of many sites, shapes and spins in r²SCAN and HSE06, on an earlier build. HSE06 relaxed those starts. To find two states that a downhill path joins, one charge's structure is then given the other charge and relaxed. Each method relaxed both states at those spins, and followed each along the line through the minima, with closed shells kept unpolarised. Lower electronic states were searched for at both minima's structures, and not at the other points. The points take a looser SCF tolerance than the default, which moved a test's energy by under 0.2 meV. Where the carrier leaves its orbital on the defect, the difference of the two curves is extended as a straight line. Levels have Kumagai and Oba's correction (Phys. Rev. B 89, 195205), and count from that method's own band edges. The ions beyond the cell are added, as a second vibration that a point charge displaces, to the relaxation energies, Huang–Rhys factors, light, barriers and cross-sections. Cross-sections follow Alkauskas, Yan and Van de Walle (Phys. Rev. B 90, 075202), on each method's anharmonic curves. All take HSE06's electron–phonon coupling with the bands within 26 meV of the edge, uncorrected for the cell's charge, and a point charge's Sommerfeld factor at HSE06's harmonic mean mass. That analysis is by our own code. There is no spin–orbit coupling, dispersion term, vibrational entropy or narrowing of the gap by vibrations.", "lab_check": {"result": "This kind missed most of the marks that were set before it was compared with measurements. Only its levels passed. The figures are HSE06's, mostly for Si, Ge and GaN, and no gate oxide or silicon nitride was checked.", "levels": "Passed in HSE06 and DD-r²SCAN, and missed in the other two. 55 of 57 were found, and missed by 0.13 eV on average (10% of the gap), and by up to 0.67. DD-r²SCAN's missed by 0.13, HISS's by 0.18 and r²SCAN's by 0.28. Differences within a host missed by 0.14 eV, which is 90% of their mean size, though those over 0.2 eV had the right sign in 93% of pairs. The only three in oxides (Ga₂O₃ and ZnO) were all about 0.4 eV too shallow (34 to 71% of their depth). HSE06's gaps of GaN and AlN are 8% too narrow, and the other hybrids' 5 to 16% too wide. Oxides' gaps may be further off.", "relaxation_energies": "Missed. 20 were too large by 0.17 eV on average (53% of the measured mean), as an offset and not a factor, and the other hybrids' were larger still. In GaN about 0.07 eV of that comes from how the measured ones are defined. Changes within a host were good to 28%, and those over 0.1 eV had the right sign in 96% of pairs. Ten phonon energies were 37% too low, largely as they leave out the ions beyond the cell.", "light": "Missed. All 16 energies were too low, by 0.45 eV on average (17%; DD-r²SCAN's missed by 12% and HISS's by 11%) and by up to 1.3 in ZnO, though changes over 0.2 eV within a host all had the right sign. Ten widths in GaN were within 11% on average, but their order was unreliable.", "cross_sections": "Missed badly. 30 of 44 got a value. The 16 that release under three times their relaxation energy were off by a median factor of 10, and by up to 10⁵. The other 14 were off by a median factor of about 6,000, and by up to 10¹⁰ or more, nearly all too low, as were all 7 at attractive centres.", "barriers": "Missed. The cross-sections' own had a value for only 11, which missed by 0.02 eV on average, or as much as their size. Of the 16 classical barriers on the curves, 8 were under 0.1 eV, and the rest were 0.12 to 2.3 eV. So a high barrier or a small cross-section here doesn't show that the real capture is slow."}, "known_error": "A random sample, of 69 levels of 25 defects, was repeated in HSE06 in a cell about twice as large, at one k-point. In gaps over 2 eV the levels moved by 0.3% of the gap on average, the relaxation energies by 1.5% of their mean and the barriers by 5% of theirs. In narrower gaps those were 1.3%, 7% and 27%, the last mostly in a few cases. Cross-sections typically moved under twofold, but at worst by over 10⁵ (in Ge). By the later, fuller set of those repeats, about one in nine distances between the minima, and one in seven Huang–Rhys factors, moved by 10% or more. Searching 26 crossings in all coordinates changed their barriers by about 20% of their mean, and lowered 5 by over 0.1 eV. In a small cell, VASP's HSE06 repeated 172 sums of the two relaxation energies to 0.3% of their mean in the wider gaps, and to 0.5% in the narrower. In one more it ended in another electronic state, and was 55% higher. A barrier that rests on an extended curve is rough. Searching 61 defects again, with three times the random moves, found a lower state at 7 of their 183 stable charges (4%).", "definitions": "Q is the mass-weighted distance along the straight line from the higher charge's minimum (x = 0) to the lower's (x = 1). A charge's relaxation energy is its energy at the other's structure above its own minimum. Its phonon energy is from the cell's curvature along Q about that minimum, and its Huang–Rhys factor counts the phonons in its relaxation. A barrier on the curves is the least classical energy at which the two states meet, with the carrier at its band's edge. Tunnelling or a crossing off the line can make a real activation energy far lower, and a repulsive centre's field adds to it. Marcus's is (released − λ)²/4λ, for the mean relaxation energy λ, where the two are within twofold. A capture is inverted if it releases more than the final charge's relaxation energy. Light's energies are vertical ones, between the level and that band's edge. They're given where they lie in the gap and both charges keep the carrier on the defect, and don't show that it glows. A width is at half height, for a Gaussian. It takes one vibration along the line for all those in the cell, and so is narrower than they would give wherever soft and stiff ones both take part. A cross-section is for direct capture by many phonons alone, into one final structure, and is the coefficient over √(3kT/m), with the density-of-states mass. It leaves out capture through excited or hydrogen-like states, other vibrations, Auger capture and light, so a real one can be far larger. The carrier is taken to be in its band, though many oxides trap holes by themselves. A host's atom between the sites, with an empty site beside it, has sometimes just swung aside by about 1 Å, with its bonds whole. A small v is a vacancy.", "notes_with_values_in_HSE06_unless_they_name_another_method": ["Some of these results are doubtful; see the notes after them."], "band_gap_eV": {"HSE06": 1.51, "DD-r²SCAN": 1.8, "HISS": 1.84, "r²SCAN": 1.17}, "level_above_valence_band_eV": {"HSE06": 0.97, "DD-r²SCAN": 1.04, "HISS": 1.19, "r²SCAN": 0.67}, "distance_between_the_minima_u½Å": {"HSE06": 8.68, "DD-r²SCAN": 8.83, "HISS": 10.5, "r²SCAN": 8.24}, "longest_move_of_an_atom_Å": {"HSE06": 0.48, "DD-r²SCAN": 0.68, "HISS": 0.62, "r²SCAN": 0.66}, "part_of_each_relaxation_energy_from_ions_beyond_the_cell_eV": 0.04, "states": [{"charge": 0, "net_spin_μB": 1, "structure_in_HSE06": "One F lies 0.87 Å from a 4-fold site of Te, with 2 Cd at 2.25 Å.", "relaxation_energy_eV": {"HSE06": 0.54, "DD-r²SCAN": 0.53, "HISS": 0.64, "r²SCAN": 0.44}, "phonon_energy_meV": {"HSE06": 6, "DD-r²SCAN": 7, "HISS": 5, "r²SCAN": 7}, "Huang_Rhys_factor": {"HSE06": 85.0, "DD-r²SCAN": 76.0, "HISS": 120.0, "r²SCAN": 61.0}}, {"charge": -1, "net_spin_μB": 0, "structure_in_HSE06": "One F lies between the sites, with 2 Cd at 2.20 to 2.21 Å. A 4-fold site of Te is empty, 1.31 Å from the F. Of the host's other atoms, these have drawn together: Cd–Cd from 4.64 to 2.80 Å.", "relaxation_energy_eV": {"HSE06": 0.76, "DD-r²SCAN": 0.74, "HISS": 0.96, "r²SCAN": 0.61}, "phonon_energy_meV": {"HSE06": 15, "DD-r²SCAN": 12, "HISS": 16, "r²SCAN": 12}, "Huang_Rhys_factor": {"HSE06": 51.0, "DD-r²SCAN": 58.0, "HISS": 60.0, "r²SCAN": 50.0}}], "electron_capture": {"reaction": "F_Te(0) + e⁻ → F_Te(-1)", "centre": "neutral", "energy_released_eV": {"HSE06": 0.54, "DD-r²SCAN": 0.76, "HISS": 0.65, "r²SCAN": 0.5}, "barrier_rests_on_an_extended_curve_in": "DD-r²SCAN", "barrier_on_the_curves_eV": {"HSE06": 0.02, "DD-r²SCAN": 0.0, "HISS": 0.03, "r²SCAN": 0.01}, "Marcus's_barrier_eV": {"HSE06": 0.01, "DD-r²SCAN": 0.01, "HISS": 0.01, "r²SCAN": 0.0}, "absorbed_light_that_frees_the_carrier_eV": {"HSE06": 1.07, "DD-r²SCAN": 1.29, "HISS": 1.3, "r²SCAN": 0.94}, "direct_multiphonon_cross_section_at_300_K_cm²": {"HSE06": 1e-13, "HISS": 7.5e-14}, "its_range_among_the_hybrids_in_decades": 0.1, "in_HSE06": {"coupling_eV_per_u½Å": 0.037, "coupling_taken_at": "F_Te(-1)", "Sommerfeld_factor_at_300_K": 1.0, "coefficient_at_300_K_cm³_per_s": 3.8e-06, "cross_section_cm²": {"150 K": 1e-13, "450 K": 8.6e-14}, "its_activation_energy_near_300_K_eV": -0.01}}, "hole_capture": {"reaction": "F_Te(-1) + h⁺ → F_Te(0)", "centre": "attractive", "energy_released_eV": {"HSE06": 0.97, "DD-r²SCAN": 1.04, "HISS": 1.19, "r²SCAN": 0.67}, "barrier_rests_on_an_extended_curve_in": "HSE06, DD-r²SCAN, HISS and r²SCAN", "barrier_on_the_curves_eV": {"HSE06": 0.22, "DD-r²SCAN": 0.29, "HISS": 0.35, "r²SCAN": 0.08}, "Marcus's_barrier_eV": {"HSE06": 0.04, "DD-r²SCAN": 0.06, "HISS": 0.05, "r²SCAN": 0.01}, "emitted_light_eV": {"HSE06": 0.43, "DD-r²SCAN": 0.51, "HISS": 0.54, "r²SCAN": 0.24}, "its_width_at_0_K_eV": {"HSE06": 0.15, "DD-r²SCAN": 0.14, "HISS": 0.16, "r²SCAN": 0.12}, "absorbed_light_that_frees_the_carrier_eV": {"DD-r²SCAN": 1.78}, "doubts_on_the_cross_section": "An attractive centre often captures much faster through its hydrogen-like states.", "direct_multiphonon_cross_section_at_300_K_cm²": {"HSE06": 1.2e-16, "HISS": 5.1e-18}, "its_range_among_the_hybrids_in_decades": 1.4, "in_HSE06": {"coupling_eV_per_u½Å": 0.0036, "coupling_taken_at": "F_Te(0)", "Sommerfeld_factor_at_300_K": 7.1, "coefficient_at_300_K_cm³_per_s": 1.5e-09, "cross_section_cm²": {"150 K": 5.1e-18, "450 K": 5.2e-16}, "its_activation_energy_near_300_K_eV": 0.11}}, "agreement_between_methods": {"the_level_lies": {"in the gap's upper half": "HSE06, DD-r²SCAN, HISS and r²SCAN"}, "the_lower_barrier_on_the_curves_is": {"the electron's": "HSE06, DD-r²SCAN, HISS and r²SCAN"}, "the_electron's_capture_is": {"not inverted": "HSE06, HISS and r²SCAN", "inverted": "DD-r²SCAN"}, "the_hole's_capture_is": {"inverted": "HSE06, DD-r²SCAN, HISS and r²SCAN"}, "range_of_λ_among_the_hybrids_as_percent_of_its_mean": 24}, "atoms_in_HSE06": {"orbital_that_takes_the_carrier": "By Löwdin's projections at x = 0.4 and one k-point, which can make like atoms differ, it has 24% on Cd3 (mostly s), 24% on Cd4 (mostly s), 6% on Te5 (mostly p), 6% on Te6 (mostly p), 6% on Te3 (mostly p) and 6% on Te4 (mostly p), and 9% on the half of the atoms that is furthest from the defect.", "bonds_and_near_distances_that_change_most_Å_from_0_to_-1": ["Cd3–Cd4 3.746 → 2.798", "Te1–Cd3 2.963 → 3.210", "Te2–Cd4 2.962 → 3.209", "Te4–Cd4 2.860 → 2.973", "Te3–Cd3 2.860 → 2.973", "Te6–Cd4 2.860 → 2.972"], "columns": "atom | place at x = 0, in Å from the defect's middle | move to x = 1, in Å | moments at x = 0 and 1, in μB | Bader charges likewise", "nearest_atoms": ["F1 | 0.00 0.00 0.00 | 0.44 0.00 0.00 | 0.04 0.00 | -0.83 -0.82", "Cd1 | 0.83 -1.48 1.48 | 0.10 -0.04 0.04 | 0.02 0.00 | 0.82 0.83", "Cd2 | 0.83 1.48 -1.48 | 0.10 0.04 -0.04 | 0.02 0.00 | 0.81 0.83", "Cd3 | -2.52 1.33 1.32 | 0.08 -0.34 -0.34 | 0.24 0.00 | 0.55 0.43", "Cd4 | -2.52 -1.32 -1.33 | 0.08 0.34 0.34 | 0.24 0.00 | 0.55 0.43", "Te1 | -0.96 3.11 3.10 | -0.06 -0.08 -0.08 | 0.01 0.00 | -0.63 -0.63", "Te2 | -0.96 -3.10 -3.11 | -0.06 0.08 0.08 | 0.01 0.00 | -0.63 -0.63", "Te3 | -4.15 -0.03 3.24 | 0.00 0.06 -0.02 | 0.05 0.00 | -0.62 -0.64", "Te4 | -4.15 -3.24 0.03 | 0.00 0.02 -0.06 | 0.05 0.00 | -0.62 -0.64", "Te5 | -4.15 3.25 -0.04 | 0.00 -0.02 0.06 | 0.05 0.00 | -0.62 -0.64", "Te6 | -4.15 0.04 -3.25 | 0.00 -0.06 0.02 | 0.05 0.00 | -0.62 -0.64"]}, "curves_in_HSE06": {"columns": "x | Q in u½Å | the cell's energy in eV above its own minimum, of F_Te(0) | of F_Te(-1). Brackets mark a point that the curve leaves out, as one charge's electrons are changing their state there or before it, and a dash one that wasn't obtained.", "points": ["-2.49 | -21.65 | (1.743) | –", "-1.87 | -16.24 | (0.690) | –", "-1.25 | -10.82 | (0.195) | (1.188)", "-0.62 | -5.41 | 0.080 | (1.024)", "0.00 | 0.00 | 0.000 | 0.720", "0.20 | 1.74 | 0.014 | 0.555", "0.40 | 3.47 | 0.060 | 0.374", "0.60 | 5.21 | 0.146 | 0.199", "0.80 | 6.94 | 0.285 | 0.060", "1.00 | 8.68 | 0.498 | 0.000", "1.32 | 11.45 | (1.109) | 0.272", "1.45 | 12.61 | (1.540) | 0.648", "1.61 | 13.98 | – | 1.479", "1.74 | 15.14 | – | 2.697"]}, "host_crystal": {"primitive_cell_Å": ["3.2787 -3.2787 0.0000", "-3.2787 0.0000 -3.2787", "3.2787 3.2787 0.0000"], "supercell_matrix": [[-3, -6, -3], [-3, 0, 3], [-3, 0, -3]], "nearest_image_Å": 19.7, "means_over_directions_in_r²SCAN": {"optical_permittivity": 7.52, "static_permittivity": 10.7, "mean_longitudinal_optical_phonon_meV": 20}, "masses_of_one_band_and_valley_in_HSE06": {"electron": {"density_of_states": 0.097, "harmonic_mean": 0.097}, "hole": {"density_of_states": 0.79, "harmonic_mean": 0.22}}}, "notes_on_the_results": {"notes_with_values_in_HSE06_unless_they_name_another_method": ["F_Te(0) is never the lowest charge (a negative U), by at least 0.49 eV: +1 and -1 are equal at 1.46 eV from the valence band's edge.", "In F_Te(-1), F has left its site.", "In DD-r²SCAN and r²SCAN an atom ended over 0.25 Å from its start, so the values are for another structure than HSE06's.", "In DD-r²SCAN, HISS and r²SCAN an atom moves by over 0.6 Å, so one straight vibration describes the change only roughly."]}, "run_times": ["HSE06 relaxation and search for lower electronic states in our DFT code, 3 runs (216 atoms): 70 to 99 s each on one H100.", "HSE06 in our DFT code: both charges' relaxations, the points of both curves, and the searches for lower electronic states (216 atoms): 742 s on one H100.", "HSE06 relaxation of the perfect supercell, and band edges in the primitive cell, in our DFT code (216 atoms): 21 s on one H100.", "HSE06 electron–phonon couplings with the band edges in our DFT code (216 atoms): 915 s on one H100.", "DD-r²SCAN in our DFT code: both charges' relaxations, the points of both curves, and the searches for lower electronic states (216 atoms): 1,210 s on one H100.", "DD-r²SCAN relaxation of the perfect supercell, and band edges in the primitive cell, in our DFT code (216 atoms): 28 s on one H100.", "HISS in our DFT code: both charges' relaxations, the points of both curves, and the searches for lower electronic states (216 atoms): 831 s on one H100.", "HISS relaxation of the perfect supercell, and band edges in the primitive cell, in our DFT code (216 atoms): 32 s on one H100.", "r²SCAN in our DFT code: both charges' relaxations, the points of both curves, and the searches for lower electronic states (216 atoms): 6,427 s on 32 vCPUs (Intel Xeon 6975P-C).", "r²SCAN relaxation of the perfect supercell, and band edges in the primitive cell, in our DFT code (216 atoms): 150 s on 32 vCPUs (AMD EPYC 9755)."]}